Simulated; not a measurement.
{"title": "Selective deposition: binding and first reactions of triazole [1,2,4-triazole] on bare Mo(110)", "notation": "A star marks what is bound to the surface.", "series": [{"series": "Selective deposition: triazole [1,2,4-triazole] on each surface", "what_changes": "the surface"}, {"series": "Selective deposition: each inhibitor on bare Mo(110)", "what_changes": "the inhibitor"}], "method": {"slab": "The slab was cut from the bulk crystal, with 4 atomic layers. The lowest 2 are held at the bulk's places. For this record DFT relaxed all but the 32 held atoms of the slab's 64 (Mo₆₄), in a periodic cell of 10.89 by 10.89 Å at 109° (1.12 nm²) that is 25 Å high.", "dft": "Plane-wave PAW DFT, with a cutoff of 510 eV (around which the plane waves fade out), a 3×3 mesh of k-points centred on Γ, Gaussian smearing of 0.2 eV and a dipole correction. Each gas is one molecule in a box, at the same cutoff. Structures were converged on r²SCAN+rVV10's own forces, to 0.03 eV/Å unless a doubt says otherwise, by our optimiser, in which a learned potential only chooses the next point. Each energy is then a single point with a search for lower electronic states, magnetic ones included. The values in optB88-vdW, rev-vdW-DF2 and RPBE are such single points on r²SCAN+rVV10's structures, and not those methods' own minima or saddles. RPBE has no dispersion term, so can put a state that dispersion binds, as it does a large adsorbed molecule, far too high.", "search_for_poses": "Poses of the whole molecule were proposed by the learned potential PET-MAD-S 1.6.0 and another learned potential, from 240 starts and by brief heating. DFT relaxed 6 of the lowest. The bound state is the lowest that stayed whole, of those and of the reactions' own starts, and a lower one may exist.", "search_for_reactions": "The sorts of reaction were chosen by rule, from the molecule's groups and the face's sites. Each was searched with the potential PET-MAD (PET-MAD-S 1.6, learned from r²SCAN without spin), with D3(BJ) added, from many docked starts at a few sites of each kind and from the lowest poses, by climbing from half-made bonds and by driving them. DFT followed the likeliest paths of the likeliest sorts, going by their tops and by how firmly their products are held. A product is its own path's, and a lower one may lie at another site. A saddle has a negative curvature in DFT, and was followed down on both sides. No barrier was searched for between the gas, the bound state and a path's own start. A lower path, or another reaction altogether, may exist.", "warnings": "The optimiser's points go through the program's interface for dynamics, which can warn of a trajectory's energy whenever the search jumps to an unrelated structure. A real change of electronic state at a given structure shows against its single point, and is then listed as a doubt.", "states": "All of these are r²SCAN+rVV10's, unless a key names another method. An atom's number is its place in the cell, and a bonded neighbour is any atom within about 1.3 times the sum of the covalent radii, which at a saddle can be a mere contact. Energies count from the surface before the step, with any arriving gas far away. An imaginary wavenumber is from DFT's curvature along a direction that the optimiser's model gave, so its size is a lower limit. Where a molecule has no bound empty level, its LUMO is a state of its box. A d band's centre is taken from 10 eV below the Fermi level to 5 eV above. The dipole is the whole cell's, and is positive where its positive end is on top. Lists of vibrations hold the other atoms still, and so can give a smaller imaginary one. Positions are those of the molecule and the atoms that hold it, with the vacuum along +z."}, "known_errors": ["This method's transition states missed our check against measurements: r²SCAN+rVV10 put 18 of 19, mostly of small molecules on silicon and metals, lower against the gas than experiments do, and was off by 0.38 eV on average (76% of their mean size, or 3.7 decades in a rate at 250 °C), and rev-vdW-DF2 by 0.30 eV (59%). A second check judged r²SCAN+rVV10's mean errors by pass marks that we fixed beforehand. Its measurements are mostly of small molecules, and its desorptions mostly of weakly bound ones, near 200 K. The 55 free-energy barriers to desorption from metals were 22% off, mostly too high, which passes, but is no better than guessing one value for all (rev-vdW-DF2 was 30% off, mostly too low, and misses). Without Au and Ag r²SCAN+rVV10's error is 32%, which would miss. The 31 on bare oxides and graphite were 18% off, which passes (rev-vdW-DF2 was 29% off, and misses). The 20 prefactors of desorption were 1.5 decades off, mostly too high, which only just passes, but is no better than guessing one value for all. The 16 free-energy barriers to a first reaction on metals were 26% off, mostly too low, which misses (rev-vdW-DF2 was 26% off, mostly too low, and misses). The 14 free-energy barriers to a layer's decomposition on metals were 51% off, mostly too high, which misses, and is no better than guessing one value for all (rev-vdW-DF2 was 50% off, and misses). The worst was four times too high, in a perfect layer that left its fragments no free site, and 3 more layers gave no value. The 10 chances that a precursor reacts at a collision were 4.2 decades off, too high in 8, which misses, and is no better than guessing one value for all (rev-vdW-DF2 was 4.0 decades off, too high in 8, and misses). About half of those references are our estimates from the dose that saturates a face, whereas the calculation is for its best site. The 12 chances that H₂ or CH₄ reacts at a collision with a metal were 1.6 decades off, too high in 12, which passes (rev-vdW-DF2 was 1.0 decades off, too high in 10, and passes). The 43 full layers' densities were 27% off, which misses. On metals the outcome was right for 42 of 43 molecules that react on heating, and 18 of 27 that leave whole, which misses. Another 5 of its slowest cases hadn't ended. No rate was checked for a precursor of Mo, Ru or Hf, on a native oxide, or for any precursor on a layer.", "In r²SCAN+rVV10, 39 bound states moved by 0.02 eV on average (1% of the binding), and by 0.2 eV at most. The tops of 34 fastest reactions moved by 0.11 eV (11% of the barrier): four were lower by 0.1 to 0.5 eV, and three were higher, the worst by 0.8 and 1.2 eV. Once a slower reaction's top fell by 0.5 eV, which made it the fastest. Both searches share their potentials and their rules for sites, so they can miss the same path.", "Outside the rates, energies are electronic ones, extrapolated to no smearing, with no zero-point, thermal or entropy terms and no spin–orbit coupling. They hold for this slab and coverage, and the slab's size wasn't varied for this case.", "The face is one ideal slab, without steps, defects or impurities other than any that its description names, and it carries one such molecule in each cell.", "These are calculated steps on ideal slabs, and no forecast of whether or where a film grows, even where the methods agree. A rule that we built on such steps called 22 of 50 published cases of selective deposition rightly (44%), where always saying “no selectivity” gets 25."], "binding": {"value": {"quantity": "adsorption energy, which is negative where it binds. With its sign turned it's the barrier to desorption, if none lies in the way of adsorption", "eV": {"r²SCAN+rVV10": -2.39, "optB88-vdW": -2.04, "rev-vdW-DF2": -2.12, "RPBE": -0.77}, "agreement": "The slab's 3 methods with dispersion agree on the sign, and span 0.35 eV, or 15% of r²SCAN+rVV10's value. RPBE, without dispersion, has the same sign as r²SCAN+rVV10."}, "relaxed_poses_above_the_lowest_in_r²SCAN+rVV10_eV": "0.00, 0.04, 0.18, 0.24, 0.41, 0.41. These are the relaxations' own energies, before any search for a lower magnetic state.", "held_by": "3 bonds between its N and the face's Mo and 5 bonds between its C and the face's Mo", "shortest_distances_Å": {"its N to the face's Mo": 2.11, "its C to the face's Mo": 2.42}, "its_most_stretched_bond": "C–N, by 11%", "states": {"the surface alone": {"bonded_neighbours_Å": {"Mo49": "10 Mo at 2.65 to 3.15", "Mo52": "10 Mo at 2.65 to 3.14"}, "bader_charges_e": {"Mo49": -0.07, "Mo52": -0.07}, "work_function_eV": 4.74, "d_band_centres_from_the_fermi_level_eV": {"Mo49": -0.34, "Mo52": -0.34}, "dipole_e_Å": 0.08}, "the free molecule": {"bonded_neighbours_Å": {"N66": "C67 1.32, C65 1.36", "N69": "C65 1.32, N68 1.35"}, "bader_charges_e": {"N66": -1.18, "N69": -0.7}, "homo_lumo_gap_eV": {"r²SCAN+rVV10": 6.06}}, "the bound molecule": {"bonded_neighbours_Å": {"Mo49": "N69 2.16, C65 2.59, 10 Mo at 2.68 to 3.20", "Mo52": "N66 2.11, C67 2.43, C65 2.51, 10 Mo at 2.70 to 3.26", "N66": "C65 1.36, C67 1.42, Mo52 2.11", "N69": "C65 1.38, N68 1.46, Mo49 2.16"}, "bader_charges_e": {"Mo49": 0.29, "Mo52": 0.35, "N66": -1.12, "N69": -0.77, "sum over the atoms from the gas": -1.12}, "work_function_eV": 4.13, "dipole_e_Å": 0.44}}, "vibrations": {"method": "r²SCAN+rVV10, harmonic, with imaginary wavenumbers written as negative", "moving_atoms": "C2H3N3", "zero_point_energy_less_the_reactants_eV": -0.05, "wavenumbers_per_cm": [3435, 3177, 2970, 1346, 1297, 1215, 1203, 1103, 1049, 978, 929, 875, 850, 832, 777, 766, 550, 463, 391, 339, 254, 189, 157, 129]}, "positions_Å": "Mo49 3.58 5.18 12.72; Mo52 4.52 2.50 12.69; Mo53 6.39 5.16 12.65; Mo56 7.28 2.55 12.60; C65 3.79 3.65 14.80; N66 4.74 2.67 14.79; C67 5.95 3.34 14.46; N68 5.71 4.79 14.68; N69 4.26 4.95 14.76; H70 2.80 3.46 15.20; H71 6.82 2.95 15.01; H72 6.14 5.17 15.52"}, "reactions": [{"sort": "scission of its N–N bond", "equation": "triazole → C₂H₃N₃*, with its ring open", "reacting_bonds": {"where_the_path's_search_began": "with the molecule's N brought to a Mo atom bonded to ten Mo, and its N to a Mo atom bonded to ten Mo", "bonds_to_break": ["N69–N68"], "pairs_that_the_search_drew_together": ["N69–Mo59", "N68–Mo55"]}, "outcome": "One saddle was found on the path. The product has a lower form, which a learned potential found and DFT relaxed, and the way to it wasn't calculated. The reaction energy is that form's.", "values": [{"quantity": "barrier, from the bound molecule to the highest saddle", "eV": {"r²SCAN+rVV10": 0.38, "optB88-vdW": 0.28, "rev-vdW-DF2": 0.29, "RPBE": 0.43}, "agreement": "The slab's 3 methods with dispersion span 0.10 eV, or 26% of r²SCAN+rVV10's value."}, {"quantity": "energy of the highest saddle, from the reactants apart", "eV": {"r²SCAN+rVV10": -2.01, "optB88-vdW": -1.76, "rev-vdW-DF2": -1.83, "RPBE": -0.35}, "agreement": "The slab's 3 methods with dispersion agree on the sign, and span 0.25 eV, or 12% of r²SCAN+rVV10's value. RPBE, without dispersion, has the same sign as r²SCAN+rVV10."}, {"quantity": "reaction energy with all the products on the surface, from the reactants apart", "eV": {"r²SCAN+rVV10": -4.49, "optB88-vdW": -4.04, "rev-vdW-DF2": -4.1, "RPBE": -2.6}, "agreement": "The slab's 3 methods with dispersion agree on the sign, and span 0.45 eV, or 10% of r²SCAN+rVV10's value. RPBE, without dispersion, has the same sign as r²SCAN+rVV10."}], "states": [{"state": "the path's start", "is": "a minimum", "energy_eV": -2.38, "lengths_Å": {"N69–N68": 1.48, "N69–Mo59": 2.16, "N68–Mo55": 2.18}, "bonded_neighbours_Å": {"Mo55": "N68 2.18, 10 Mo at 2.61 to 3.22", "Mo59": "C65 2.09, N69 2.16, N66 2.22, 10 Mo at 2.62 to 3.28", "N68": "H72 1.02, N69 1.48, C67 1.50, Mo55 2.18", "N69": "C65 1.44, N68 1.48, Mo59 2.16, Mo60 2.41"}, "bader_charges_e": {"Mo55": 0.26, "Mo59": 0.44, "N68": -0.79, "N69": -0.8, "sum over the atoms from the gas": -1.47}, "work_function_eV": 4.04, "dipole_e_Å": 0.49, "other_bonds_since_the_reactants": "Mo54–C67, Mo58–N66, Mo59–C65, Mo59–N66 and Mo60–N69 formed"}, {"state": "the saddle", "is": "a saddle", "energy_eV": -2.01, "lengths_Å": {"N69–N68": 1.88, "N69–Mo59": 2.1, "N68–Mo55": 2.08}, "imaginary_wavenumber_per_cm": 487, "bonded_neighbours_Å": {"Mo55": "N68 2.08, C67 2.51, 10 Mo at 2.60 to 3.24", "Mo59": "N69 2.10, N66 2.16, C65 2.11, 10 Mo at 2.62 to 3.31", "N68": "H72 1.01, C67 1.43, Mo55 2.08", "N69": "C65 1.38, Mo59 2.10, Mo60 2.26"}, "bader_charges_e": {"Mo55": 0.35, "Mo59": 0.48, "N68": -0.99, "N69": -0.98, "sum over the atoms from the gas": -1.63}, "work_function_eV": 4.04, "dipole_e_Å": 0.49, "other_bonds_since_the_reactants": "Mo54–C67, Mo55–C67, Mo58–N66, Mo59–C65, Mo59–N66 and Mo60–N69 formed"}, {"state": "the path's end", "is": "a minimum", "energy_eV": -3.57, "lengths_Å": {"N69–N68": 3.15, "N69–Mo59": 2.23, "N68–Mo55": 2.09}, "bonded_neighbours_Å": {"Mo55": "N68 2.09, C67 2.44, 10 Mo at 2.66 to 3.29", "Mo59": "C65 2.14, C67 2.53, N66 2.16, N69 2.23, 10 Mo at 2.62 to 3.18", "N68": "H72 1.02, C67 1.37, Mo55 2.09", "N69": "C65 1.39, Mo60 2.10, Mo64 2.16, Mo59 2.23"}, "bader_charges_e": {"Mo55": 0.39, "Mo59": 0.44, "N68": -1.16, "N69": -1.29, "sum over the atoms from the gas": -1.88}, "work_function_eV": 4.45, "dipole_e_Å": 0.23, "other_bonds_since_the_reactants": "Mo54–C67, Mo54–H71, Mo55–C67, Mo58–N66, Mo59–C65, Mo59–N66, Mo59–C67, Mo60–N69 and 1 more formed"}, {"state": "the settled product", "bonded_neighbours_Å": {"Mo55": "H71 2.13, C67 2.23, 10 Mo at 2.58 to 3.36", "Mo59": "N66 2.29, N69 2.39, C65 2.32, C67 2.47, 10 Mo at 2.65 to 3.30", "N68": "H72 1.02, C67 1.44, Mo60 2.15, Mo56 2.18", "N69": "C65 1.35, Mo64 2.02, Mo60 2.05, Mo59 2.39"}, "bader_charges_e": {"Mo55": 0.14, "Mo59": 0.4, "N68": -1.21, "N69": -1.36}, "work_function_eV": 4.3, "dipole_e_Å": 0.33}], "vibrations_at_its_top": {"method": "r²SCAN+rVV10, harmonic, with imaginary wavenumbers written as negative", "moving_atoms": "C2H3N3", "zero_point_energy_less_the_reactants_eV": -0.16, "wavenumbers_per_cm": [3508, 3093, 3016, 1242, 1183, 1134, 1109, 1020, 975, 926, 820, 780, 764, 697, 630, 559, 455, 422, 406, 366, 213, 159, 146, -486]}, "positions_Å": {"the saddle": "Mo54 5.41 7.69 12.59; Mo55 4.45 10.24 12.75; Mo58 8.18 7.75 12.71; Mo59 7.36 10.36 12.57; Mo60 6.33 12.83 12.73; C65 7.70 10.33 14.65; N66 7.20 9.04 14.26; C67 5.74 8.98 14.50; N68 5.22 10.30 14.68; N69 6.77 11.31 14.35; H70 8.47 10.42 15.42; H71 5.48 8.31 15.32; H72 4.85 10.55 15.59", "the settled product": "Mo55 4.44 10.17 12.54; Mo56 3.65 12.85 12.71; Mo59 7.20 10.19 12.83; Mo60 6.35 12.93 12.70; Mo64 9.15 12.85 12.62; C65 7.72 11.19 14.86; N66 6.59 10.48 15.02; C67 5.44 10.94 14.38; N68 5.05 12.33 14.30; N69 7.79 12.21 13.97; H70 8.58 10.93 15.48; H71 4.57 10.27 14.66; H72 5.08 12.82 15.19"}}, {"sort": "scission of one of its C–H bonds", "equation": "triazole → C₂H₂N₃* + H*, by C–H scission", "reacting_bonds": {"where_the_path's_search_began": "at a C bonded to one H and two N, with the molecule's H brought to a Mo atom bonded to ten Mo, and its C to a Mo atom bonded to ten Mo", "bonds_to_break": ["C67–H71"], "pairs_that_the_search_drew_together": ["H71–Mo52", "C67–Mo64"]}, "outcome": "One saddle was found on the path. The product has a lower form, which a learned potential found and DFT relaxed, and the way to it wasn't calculated. The reaction energy is that form's.", "values": [{"quantity": "barrier, from the bound molecule to the highest saddle", "eV": {"r²SCAN+rVV10": 0.91, "optB88-vdW": 0.84, "rev-vdW-DF2": 0.85, "RPBE": 0.63}, "agreement": "The slab's 3 methods with dispersion span 0.07 eV, or 8% of r²SCAN+rVV10's value."}, {"quantity": "energy of the highest saddle, from the reactants apart", "eV": {"r²SCAN+rVV10": -1.48, "optB88-vdW": -1.2, "rev-vdW-DF2": -1.27, "RPBE": -0.15}, "agreement": "The slab's 3 methods with dispersion agree on the sign, and span 0.28 eV, or 19% of r²SCAN+rVV10's value. RPBE, without dispersion, has the same sign as r²SCAN+rVV10."}, {"quantity": "reaction energy with all the products on the surface, from the reactants apart", "eV": {"r²SCAN+rVV10": -3.11, "optB88-vdW": -2.71, "rev-vdW-DF2": -2.79, "RPBE": -1.66}, "agreement": "The slab's 3 methods with dispersion agree on the sign, and span 0.40 eV, or 13% of r²SCAN+rVV10's value. RPBE, without dispersion, has the same sign as r²SCAN+rVV10."}], "notes": ["In the potential, 2 of the 31 paths that were found reached the product with no saddle."], "states": [{"state": "the saddle", "is": "a saddle", "energy_eV": -1.48, "lengths_Å": {"C67–H71": 1.32, "H71–Mo52": 2.61, "C67–Mo64": 2.27}, "imaginary_wavenumber_per_cm": 165, "bonded_neighbours_Å": {"Mo52": "N66 2.26, 10 Mo at 2.65 to 3.25", "Mo64": "H71 1.84, C67 2.27, 10 Mo at 2.66 to 3.17", "C67": "H71 1.32, N68 1.39, N66 1.45, Mo64 2.27, Mo63 2.28", "H71": "C67 1.32, Mo64 1.84"}, "bader_charges_e": {"Mo52": 0.18, "Mo64": 0.17, "C67": 0.39, "H71": -0.1, "sum over the atoms from the gas": -0.85}, "work_function_eV": 4.38, "dipole_e_Å": 0.29, "other_bonds_since_the_reactants": "Mo51–N66, Mo52–N66, Mo63–N66 and Mo63–C67 formed"}, {"state": "the settled product", "bonded_neighbours_Å": {"Mo52": "N66 2.43, C67 2.43, 10 Mo at 2.66 to 3.23", "Mo64": "H71 1.92, C67 2.18, 10 Mo at 2.71 to 3.16", "C67": "N68 1.37, N66 1.42, Mo64 2.18, Mo63 2.43, Mo52 2.43", "H71": "Mo64 1.92, Mo61 2.05, Mo60 2.06"}, "bader_charges_e": {"Mo52": 0.15, "Mo64": 0.42, "C67": 0.36, "H71": -0.51}, "work_function_eV": 4.37, "dipole_e_Å": 0.29}]}], "other_sorts_that_were_searched": [{"sort": "scission of its N–H bond", "equation": "triazole → C₂H₂N₃* + H*, by N–H scission", "outcome": "The potential ranked it behind those above, so DFT didn't follow it."}], "rates": {"about": "Rates are by transition-state theory, from each named method's energies on r²SCAN+rVV10's structures, with a value for each temperature. The spread is the range of the methods' logarithms. rev-vdW-DF2 and optB88-vdW are close kin, so their agreement shows little. Gases are ideal, with their translation, rigid rotation, symmetry number and spin. Calculated vibrations are r²SCAN+rVV10's harmonic ones, of the whole molecule and of the surface's light atoms that it engages. A small imaginary one counts as real, and any under 50 cm⁻¹ is raised to that. Estimated vibrations come from a rule of ours, which turns a gas's rigid motions into soft vibrations and is fitted to calculated ones, so their prefactors are only typical ones. On 919 calculated states, most of them outside that fit, it misses the free energy's thermal part by 12% on average (about 13-fold in a rate at 280 °C), and by far more with bulky ligands, so it's shifted to match a like calculated state where there is one. Every site is taken to cover 0.2 nm², to match the calculated one, to ignore its neighbours and to trap each molecule that strikes it while it's empty. Desorption follows from that by detailed balance. “At once” marks a constant over kT/h, about 10¹³ s⁻¹, where this theory fails and no spread is given. A reaction's rate is how fast an unreacted site is converted for good, if that were its only reaction. A product can fall back until its by-product leaves, or until a further step uses it up, which is assumed to take a second. Only the time that a site spends unreacted is counted, so a rate can exceed that step's. An H atom that splits off an arriving molecule on a metal is assumed not to return. The rate includes the wait for a molecule, so it can't exceed the collisions, and methods that all reach that limit may still differ on the barrier. Tunnelling, other conformers and a weakly bound molecule's free gliding are left out, so the spread isn't the whole error. These are single steps on an ideal face, and not rates of growth.", "celsius": [150, 250, 350, 450], "gas_pressure_Pa": 10, "log10_collisions_with_a_site_per_second": [4.5, 4.4, 4.4, 4.4], "the_whole_molecule": {"vibrations": "calculated", "entropy_of_adsorption_J_per_mol_K_at_250_C_and_1_bar": -197, "desorption": {"log10_prefactor_per_second_at_250_C": 18.5, "arrhenius_activation_energy_eV_at_250_C": {"r²SCAN+rVV10": 2.39, "rev-vdW-DF2": 2.11, "optB88-vdW": 2.03}, "log10_rate_constant_per_second": {"r²SCAN+rVV10": [-9.9, -4.5, -0.8, 1.8], "rev-vdW-DF2": [-6.7, -1.8, 1.4, 3.7], "optB88-vdW": [-5.7, -1.0, 2.1, 4.3], "spread": [4.2, 3.5, 2.9, 2.5]}}, "log10_share_of_sites_taken_if_it_did_not_react": {"r²SCAN+rVV10": [0.0, 0.0, 0.0, 0.0], "rev-vdW-DF2": [0.0, 0.0, 0.0, -0.1], "optB88-vdW": [0.0, 0.0, 0.0, -0.3], "spread": [0.0, 0.0, 0.0, 0.3]}}, "reactions": [{"equation": "triazole → C₂H₃N₃*, with its ring open", "vibrations": "calculated", "over_its_transition_state_from_the_bound_molecule": {"log10_prefactor_per_second_at_250_C": 13.3, "arrhenius_activation_energy_eV_at_250_C": {"r²SCAN+rVV10": 0.32, "rev-vdW-DF2": 0.23, "optB88-vdW": 0.22}, "log10_rate_constant_per_second": {"r²SCAN+rVV10": [9.4, 10.2, 10.7, 11.0], "rev-vdW-DF2": [10.5, 11.0, 11.4, 11.7], "optB88-vdW": [10.6, 11.1, 11.5, 11.7], "spread": [1.2, 0.9, 0.8, 0.7]}}, "log10_reverse_rate_constant_per_second": {"r²SCAN+rVV10": [-15.9, -10.3, -6.5, -3.7], "rev-vdW-DF2": [-13.4, -8.3, -4.8, -2.3], "optB88-vdW": [-13.6, -8.4, -4.9, -2.4], "spread": [2.5, 2.0, 1.7, 1.4]}, "log10_chance_that_a_colliding_molecule_reacts_before_it_leaves": {"r²SCAN+rVV10": [0.0, 0.0, 0.0, 0.0], "rev-vdW-DF2": [0.0, 0.0, 0.0, 0.0], "optB88-vdW": [0.0, 0.0, 0.0, 0.0], "spread": [0.0, 0.0, 0.0, 0.0]}, "log10_rate_per_site_per_second_if_it_were_the_only_reaction": {"r²SCAN+rVV10": [4.5, 4.4, 4.4, 4.4], "rev-vdW-DF2": [4.5, 4.4, 4.4, 4.4], "optB88-vdW": [4.5, 4.4, 4.4, 4.4], "spread": [0.0, 0.0, 0.0, 0.0]}}, {"equation": "triazole → C₂H₂N₃* + H*, by C–H scission", "vibrations": "calculated and estimated", "over_its_transition_state_from_the_bound_molecule": {"log10_prefactor_per_second_at_250_C": 13.3, "log10_rate_constant_per_second": {"r²SCAN+rVV10": [3.8, 5.6, 6.8, 7.7], "rev-vdW-DF2": [4.6, 6.2, 7.3, 8.2], "optB88-vdW": [4.7, 6.3, 7.4, 8.2], "spread": [0.9, 0.7, 0.6, 0.5]}}, "log10_rate_per_site_per_second_if_it_were_the_only_reaction": {"r²SCAN+rVV10": [3.7, 4.4, 4.4, 4.4], "rev-vdW-DF2": [4.2, 4.4, 4.4, 4.4], "optB88-vdW": [4.3, 4.4, 4.4, 4.4], "spread": [0.6, 0.0, 0.0, 0.0]}}]}, "run_times": ["placing of the adsorbate's starts, by geometry alone: 3 s on 4 vCPUs (AMD EPYC).", "relaxations with a learned potential, and not DFT, 2 runs (72 atoms): 1 to 19 s each on one shared H100.", "anneals by molecular dynamics, and relaxations with a learned potential, and not DFT, 3 runs (72 atoms): 29 to 67 s each on one shared H100.", "search for poses with the learned potential PET-MAD-S 1.6.0 and D3 (72 atoms): 729 s on 16 vCPUs (AMD EPYC).", "r²SCAN+rVV10 relaxation, with the learned potential PET-MAD choosing the steps, 9 runs (64 to 72 atoms): 94 to 373 s each on 16 vCPUs (AMD EPYC).", "r²SCAN+rVV10 single point, with a search for lower electronic states, 10 runs (64 to 72 atoms): 466 to 1,401 s each on 16 vCPUs (AMD EPYC, Intel Xeon).", "r²SCAN+rVV10 relaxation of a molecule in the DFT code, with the learned potential PET-MAD choosing the steps (8 atoms): 30 s on 8 vCPUs (AMD EPYC).", "r²SCAN+rVV10 single point of a molecule in the DFT code, with a search for lower electronic states (8 atoms): 32 s on 8 vCPUs (AMD EPYC).", "search for the step's paths with the learned potential PET-MAD and D3(BJ), 3 runs (72 atoms): 1,242 to 2,253 s each on 16 vCPUs (AMD EPYC).", "r²SCAN+rVV10 search for saddles and their ends in the DFT code, with the learned potential PET-MAD choosing the steps, 2 runs (72 atoms): 4,326 to 16,564 s each on 16 vCPUs (AMD EPYC).", "rev-vdW-DF2 single point, with a search for lower electronic states, 4 runs (64 to 72 atoms): 291 to 365 s each on 16 vCPUs (AMD EPYC, Intel Xeon).", "optB88-vdW single point, with a search for lower electronic states, 4 runs (64 to 72 atoms): 311 to 904 s each on 16 vCPUs (AMD EPYC, Intel Xeon).", "RPBE single point, with a search for lower electronic states, 4 runs (64 to 72 atoms): 288 to 535 s each on 16 vCPUs (AMD EPYC, Intel Xeon).", "rev-vdW-DF2 single point of a molecule in the DFT code, with a search for lower electronic states (8 atoms): 26 s on 8 vCPUs (Intel Xeon).", "optB88-vdW single point of a molecule in the DFT code, with a search for lower electronic states (8 atoms): 39 s on 8 vCPUs (Intel Xeon).", "RPBE single point of a molecule in the DFT code, with a search for lower electronic states (8 atoms): 28 s on 8 vCPUs (Intel Xeon).", "rev-vdW-DF2 single points on 3 structures in the DFT code, with a search for lower electronic states, 2 runs (72 atoms): 879 to 1,168 s each on 16 vCPUs (AMD EPYC).", "optB88-vdW single points on 3 structures in the DFT code, with a search for lower electronic states, 2 runs (72 atoms): 766 to 1,176 s each on 16 vCPUs (AMD EPYC).", "RPBE single points on 3 structures in the DFT code, with a search for lower electronic states, 2 runs (72 atoms): 782 to 1,423 s each on 16 vCPUs (AMD EPYC).", "r²SCAN+rVV10 force constants by finite differences in the DFT code, 3 runs (72 atoms): 1,585 to 2,660 s each on 16 vCPUs (AMD EPYC).", "r²SCAN+rVV10 force constants by finite differences in the DFT code (8 atoms): 228 s on 8 vCPUs (AMD EPYC)."]}